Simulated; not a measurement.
{"formula": "Ca3ZrSi2O9", "space_group": "P2_1/c", "property": "permittivity and refractive index", "units": {}, "notes": ["The starting structure is a measured one from the Crystallography Open Database, with 60 atoms in the primitive cell.", "A method without structure_from relaxed the crystal itself. Its time sums all of its runs on this crystal, with any search of magnetic orders. A method with structure_from starts from that ground state, whose runs its time leaves out, and so does one with relaxed_again_from, which then relaxes the crystal by its own method. Runs on elements and free atoms, which many crystals share, are mostly left out too. Machines differ, so like runs' times can differ severalfold. K-points are counted before symmetry."], "notes_on_several_methods": [{"methods": ["B3LYP", "HSE06", "HSE06+D3", "HSEsol", "PBE0", "r²SCAN0", "r²SCANh"], "note": "The force constants come from a coarser k-mesh than usual, and are corrected by the change that r²SCAN shows between the two."}], "calculated": {"the local density approximation": [{"method": "LDA", "program": "dft", "structure_from": "LDA", "calculation": "the dielectric response", "qualified_as": {"refractive index": "of the electrons alone, at long wavelengths", "birefringence": "of the electrons alone, at long wavelengths; in size"}, "values": {"static permittivity": 12.4, "electronic permittivity": 3.39, "refractive index": 1.84, "birefringence": 0.0259}, "details": {"static permittivity": "a mean over directions, with 12.7 along a, 14.2 across it in the plane of a and b, and 10.1 normal to that of the calculated P2_1/c cell", "electronic permittivity": "a mean over directions, with 3.43 along a, 3.34 across it in the plane of a and b, and 3.39 normal to that of the calculated P2_1/c cell", "refractive index": "a mean over directions, with 1.85 along a, 1.83 across it in the plane of a and b, and 1.84 normal to that of the calculated P2_1/c cell"}, "vCPU_hours": 1.5, "longest_run": "LDA DFPT Γ-point phonons, permittivity and Born charges with their ground state (60 atoms, 16 k-points, further k-points of its own for the field's response): 5.5 min on 16 vCPUs (Intel Xeon)"}], "GGAs": [{"method": "BLYP", "program": "dft", "structure_from": "BLYP", "calculation": "the dielectric response", "qualified_as": {"refractive index": "of the electrons alone, at long wavelengths", "birefringence": "of the electrons alone, at long wavelengths; in size"}, "values": {"static permittivity": 13.2, "electronic permittivity": 3.23, "refractive index": 1.8, "birefringence": 0.034}, "details": {"static permittivity": "a mean over directions, with 15.3 along a, 12.6 across it in the plane of a and b, and 11.8 normal to that of the calculated P2_1/c cell", "electronic permittivity": "a mean over directions, with 3.28 along a, 3.16 across it in the plane of a and b, and 3.24 normal to that of the calculated P2_1/c cell", "refractive index": "a mean over directions, with 1.81 along a, 1.78 across it in the plane of a and b, and 1.8 normal to that of the calculated P2_1/c cell"}, "vCPU_hours": 1.2, "longest_run": "BLYP DFPT Γ-point phonons, permittivity and Born charges with their ground state (60 atoms, 12 k-points, further k-points of its own for the field's response): 4.5 min on 16 vCPUs (AMD EPYC)"}, {"method": "PBE", "program": "dft", "structure_from": "PBE", "calculation": "the dielectric response", "qualified_as": {"refractive index": "of the electrons alone, at long wavelengths", "birefringence": "of the electrons alone, at long wavelengths; in size"}, "values": {"static permittivity": 13.1, "electronic permittivity": 3.3, "refractive index": 1.82, "birefringence": 0.0312}, "details": {"static permittivity": "a mean over directions, with 14.8 along a, 12.9 across it in the plane of a and b, and 11.5 normal to that of the calculated P2_1/c cell", "electronic permittivity": "a mean over directions, with 3.35 along a, 3.24 across it in the plane of a and b, and 3.3 normal to that of the calculated P2_1/c cell", "refractive index": "a mean over directions, with 1.83 along a, 1.8 across it in the plane of a and b, and 1.82 normal to that of the calculated P2_1/c cell"}, "vCPU_hours": 5.5, "longest_run": "PBE DFPT Γ-point phonons, permittivity and Born charges with their ground state (60 atoms, 12 k-points, 16-point k-mesh for the field's response in a reduced basis): 21 min on 16 vCPUs (AMD EPYC)"}, {"method": "PBEsol", "program": "dft", "structure_from": "PBEsol", "calculation": "the dielectric response", "qualified_as": {"refractive index": "of the electrons alone, at long wavelengths", "birefringence": "of the electrons alone, at long wavelengths; in size"}, "values": {"static permittivity": 12.6, "electronic permittivity": 3.36, "refractive index": 1.83, "birefringence": 0.0285}, "details": {"static permittivity": "a mean over directions, with 13.7 along a, 13.3 across it in the plane of a and b, and 10.8 normal to that of the calculated P2_1/c cell", "electronic permittivity": "a mean over directions, with 3.41 along a, 3.31 across it in the plane of a and b, and 3.37 normal to that of the calculated P2_1/c cell", "refractive index": "a mean over directions, with 1.85 along a, 1.82 across it in the plane of a and b, and 1.83 normal to that of the calculated P2_1/c cell"}, "vCPU_hours": 1.3, "longest_run": "PBEsol DFPT Γ-point phonons, permittivity and Born charges with their ground state (60 atoms, 12 k-points, further k-points of its own for the field's response): 4.8 min on 16 vCPUs (Intel Xeon)"}, {"method": "revPBE", "program": "dft", "structure_from": "revPBE", "calculation": "the dielectric response", "qualified_as": {"refractive index": "of the electrons alone, at long wavelengths", "birefringence": "of the electrons alone, at long wavelengths; in size"}, "values": {"static permittivity": 13.8, "electronic permittivity": 3.25, "refractive index": 1.8, "birefringence": 0.0341}, "details": {"static permittivity": "a mean over directions, with 15.9 along a, 13.2 across it in the plane of a and b, and 12.5 normal to that of the calculated P2_1/c cell", "electronic permittivity": "a mean over directions, with 3.31 along a, 3.19 across it in the plane of a and b, and 3.26 normal to that of the calculated P2_1/c cell", "refractive index": "a mean over directions, with 1.82 along a, 1.79 across it in the plane of a and b, and 1.81 normal to that of the calculated P2_1/c cell"}, "vCPU_hours": 1.2, "longest_run": "revPBE DFPT Γ-point phonons, permittivity and Born charges with their ground state (60 atoms, 12 k-points, further k-points of its own for the field's response): 4.4 min on 16 vCPUs (AMD EPYC)"}, {"method": "RPBE", "program": "dft", "structure_from": "RPBE", "calculation": "the dielectric response", "qualified_as": {"refractive index": "of the electrons alone, at long wavelengths", "birefringence": "of the electrons alone, at long wavelengths; in size"}, "values": {"static permittivity": 14.1, "electronic permittivity": 3.24, "refractive index": 1.8, "birefringence": 0.0347}, "details": {"static permittivity": "a mean over directions, with 16.3 along a, 13.3 across it in the plane of a and b, and 12.8 normal to that of the calculated P2_1/c cell", "electronic permittivity": "a mean over directions, with 3.29 along a, 3.17 across it in the plane of a and b, and 3.25 normal to that of the calculated P2_1/c cell", "refractive index": "a mean over directions, with 1.81 along a, 1.78 across it in the plane of a and b, and 1.8 normal to that of the calculated P2_1/c cell"}, "vCPU_hours": 1.5, "longest_run": "RPBE DFPT Γ-point phonons, permittivity and Born charges with their ground state (60 atoms, 12 k-points, further k-points of its own for the field's response): 5.8 min on 16 vCPUs (Intel Xeon)"}], "GGAs with dispersion forces": [{"method": "PBE+D3", "program": "dft", "structure_from": "PBE+D3", "calculation": "the dielectric response", "qualified_as": {"refractive index": "of the electrons alone, at long wavelengths", "birefringence": "of the electrons alone, at long wavelengths; in size"}, "values": {"static permittivity": 12.5, "electronic permittivity": 3.32, "refractive index": 1.82, "birefringence": 0.0286}, "details": {"static permittivity": "a mean over directions, with 13.8 along a, 13 across it in the plane of a and b, and 10.8 normal to that of the calculated P2_1/c cell", "electronic permittivity": "a mean over directions, with 3.37 along a, 3.27 across it in the plane of a and b, and 3.32 normal to that of the calculated P2_1/c cell", "refractive index": "a mean over directions, with 1.83 along a, 1.81 across it in the plane of a and b, and 1.82 normal to that of the calculated P2_1/c cell"}, "vCPU_hours": 16, "longest_run": "PBE+D3 DFPT Γ-point phonons, permittivity and Born charges with their ground state (60 atoms, 12 k-points, 16-point k-mesh for the field's response in a reduced basis): 60 min on 16 vCPUs (Intel Xeon)"}, {"method": "revPBE+D3", "program": "dft", "structure_from": "revPBE+D3", "calculation": "the dielectric response", "qualified_as": {"refractive index": "of the electrons alone, at long wavelengths", "birefringence": "of the electrons alone, at long wavelengths; in size"}, "values": {"static permittivity": 12.5, "electronic permittivity": 3.29, "refractive index": 1.82, "birefringence": 0.0288}, "details": {"static permittivity": "a mean over directions, with 13.9 along a, 12.9 across it in the plane of a and b, and 10.8 normal to that of the calculated P2_1/c cell", "electronic permittivity": "a mean over directions, with 3.34 along a, 3.24 across it in the plane of a and b, and 3.3 normal to that of the calculated P2_1/c cell", "refractive index": "a mean over directions, with 1.83 along a, 1.8 across it in the plane of a and b, and 1.82 normal to that of the calculated P2_1/c cell"}, "vCPU_hours": 2.3, "longest_run": "revPBE+D3 DFPT Γ-point phonons, permittivity and Born charges with their ground state (60 atoms, 12 k-points, further k-points of its own for the field's response): 8.7 min on 16 vCPUs (Intel Xeon)"}], "meta-GGAs": [{"method": "r²SCAN", "program": "dft", "structure_from": "r²SCAN", "calculation": "the dielectric response", "qualified_as": {"refractive index": "of the electrons alone, at long wavelengths", "birefringence": "of the electrons alone, at long wavelengths; in size"}, "values": {"static permittivity": 11.6, "electronic permittivity": 3.12, "refractive index": 1.77, "birefringence": 0.0273}, "details": {"static permittivity": "a mean over directions, with 12.6 along a, 12 across it in the plane of a and b, and 10.1 normal to that of the calculated P2_1/c cell", "electronic permittivity": "a mean over directions, with 3.16 along a, 3.07 across it in the plane of a and b, and 3.12 normal to that of the calculated P2_1/c cell", "refractive index": "a mean over directions, with 1.78 along a, 1.75 across it in the plane of a and b, and 1.77 normal to that of the calculated P2_1/c cell"}, "vCPU_hours": 1.5, "longest_run": "r²SCAN DFPT Γ-point phonons, permittivity and Born charges with their ground state (60 atoms, 12 k-points, further k-points of its own for the field's response): 5.7 min on 16 vCPUs (AMD EPYC)"}, {"method": "r²SCAN", "program": "dft", "structure_from": "r²SCAN+rVV10", "calculation": "the dielectric response", "qualified_as": {"refractive index": "of the electrons alone, at long wavelengths", "birefringence": "of the electrons alone, at long wavelengths; in size"}, "values": {"electronic permittivity": 3.13, "refractive index": 1.77, "birefringence": 0.0263}, "details": {"electronic permittivity": "a mean over directions, with 3.17 along a, 3.08 across it in the plane of a and b, and 3.13 normal to that of the calculated P2_1/c cell", "refractive index": "a mean over directions, with 1.78 along a, 1.76 across it in the plane of a and b, and 1.77 normal to that of the calculated P2_1/c cell"}, "vCPU_hours": 2.9, "longest_run": "r²SCAN+rVV10 finite-difference Γ-point phonons with their ground state (60 atoms, 12 k-points): 10 min on 16 vCPUs (AMD EPYC)", "time_is_shared_with": ["r²SCAN+rVV10"]}, {"method": "r²SCAN", "program": "dft", "structure_from": "r²SCAN+D4", "calculation": "the dielectric response", "qualified_as": {"refractive index": "of the electrons alone, at long wavelengths", "birefringence": "of the electrons alone, at long wavelengths; in size"}, "values": {"electronic permittivity": 3.13, "refractive index": 1.77, "birefringence": 0.0268}, "details": {"electronic permittivity": "a mean over directions, with 3.17 along a, 3.08 across it in the plane of a and b, and 3.13 normal to that of the calculated P2_1/c cell", "refractive index": "a mean over directions, with 1.78 along a, 1.75 across it in the plane of a and b, and 1.77 normal to that of the calculated P2_1/c cell"}, "vCPU_hours": 3.2, "longest_run": "r²SCAN+D4 finite-difference Γ-point phonons with their ground state (60 atoms, 12 k-points): 11 min on 16 vCPUs (AMD EPYC)", "time_is_shared_with": ["r²SCAN+D4"]}, {"method": "r²SCAN+D3", "program": "dft", "structure_from": "r²SCAN+D3", "calculation": "the dielectric response", "qualified_as": {"refractive index": "of the electrons alone, at long wavelengths", "birefringence": "of the electrons alone, at long wavelengths; in size"}, "values": {"static permittivity": 11.4, "electronic permittivity": 3.13, "refractive index": 1.77, "birefringence": 0.0264}, "details": {"static permittivity": "a mean over directions, with 12.3 along a, 12.1 across it in the plane of a and b, and 9.82 normal to that of the calculated P2_1/c cell", "electronic permittivity": "a mean over directions, with 3.17 along a, 3.08 across it in the plane of a and b, and 3.13 normal to that of the calculated P2_1/c cell", "refractive index": "a mean over directions, with 1.78 along a, 1.76 across it in the plane of a and b, and 1.77 normal to that of the calculated P2_1/c cell"}, "vCPU_hours": 0.84, "longest_run": "r²SCAN+D3 DFPT Γ-point phonons, permittivity and Born charges with their ground state (60 atoms, 12 k-points, further k-points of its own for the field's response): 3.1 min on 16 vCPUs (AMD EPYC)"}, {"method": "r²SCAN+D4", "program": "dft", "structure_from": "r²SCAN+D4", "calculation": "the dielectric response", "values": {"static permittivity": 11.5}, "details": {"static permittivity": "a mean over directions, with 12.4 along a, 12.1 across it in the plane of a and b, and 9.91 normal to that of the calculated P2_1/c cell"}, "vCPU_hours": 3.2, "longest_run": "r²SCAN+D4 finite-difference Γ-point phonons with their ground state (60 atoms, 12 k-points): 11 min on 16 vCPUs (AMD EPYC)", "time_is_shared_with": ["r²SCAN"]}, {"method": "r²SCAN+rVV10", "program": "dft", "structure_from": "r²SCAN+rVV10", "calculation": "the dielectric response", "values": {"static permittivity": 11.4}, "details": {"static permittivity": "a mean over directions, with 12.2 along a, 12.1 across it in the plane of a and b, and 9.79 normal to that of the calculated P2_1/c cell"}, "vCPU_hours": 2.9, "longest_run": "r²SCAN+rVV10 finite-difference Γ-point phonons with their ground state (60 atoms, 12 k-points): 10 min on 16 vCPUs (AMD EPYC)", "time_is_shared_with": ["r²SCAN"]}], "hybrid functionals": [{"method": "B3LYP", "program": "dft", "structure_from": "B3LYP", "calculation": "the dielectric response", "qualified_as": {"refractive index": "of the electrons alone, at long wavelengths", "birefringence": "of the electrons alone, at long wavelengths; in size"}, "values": {"static permittivity": 11.7, "electronic permittivity": 2.97, "refractive index": 1.72, "birefringence": 0.0291}, "details": {"static permittivity": "a mean over directions, with 13.2 along a, 11.6 across it in the plane of a and b, and 10.4 normal to that of the calculated P2_1/c cell", "electronic permittivity": "a mean over directions, with 3.01 along a, 2.91 across it in the plane of a and b, and 2.97 normal to that of the calculated P2_1/c cell", "refractive index": "a mean over directions, with 1.74 along a, 1.71 across it in the plane of a and b, and 1.72 normal to that of the calculated P2_1/c cell"}, "vCPU_hours": 127, "longest_run": "B3LYP DFPT Γ-point phonons with their ground state (60 atoms, 6 k-points): 3.8 h on 32 vCPUs (Intel Xeon)"}, {"method": "HSE06", "program": "dft", "structure_from": "HSE06", "calculation": "the dielectric response", "qualified_as": {"refractive index": "of the electrons alone, at long wavelengths", "birefringence": "of the electrons alone, at long wavelengths; in size"}, "values": {"static permittivity": 11.5, "electronic permittivity": 2.98, "refractive index": 1.72, "birefringence": 0.0269}, "details": {"static permittivity": "a mean over directions, with 12.7 along a, 11.7 across it in the plane of a and b, and 10.2 normal to that of the calculated P2_1/c cell", "electronic permittivity": "a mean over directions, with 3.02 along a, 2.93 across it in the plane of a and b, and 2.98 normal to that of the calculated P2_1/c cell", "refractive index": "a mean over directions, with 1.74 along a, 1.71 across it in the plane of a and b, and 1.73 normal to that of the calculated P2_1/c cell"}, "vCPU_hours": 22, "longest_run": "HSE06 DFPT Γ-point phonons with their ground state (60 atoms, 6 k-points): 28 min on 32 vCPUs (AMD EPYC)"}, {"method": "HSE06+D3", "program": "dft", "structure_from": "HSE06+D3", "calculation": "the dielectric response", "qualified_as": {"refractive index": "of the electrons alone, at long wavelengths", "birefringence": "of the electrons alone, at long wavelengths; in size"}, "values": {"static permittivity": 11.0, "electronic permittivity": 3.0, "refractive index": 1.73, "birefringence": 0.025}, "details": {"static permittivity": "a mean over directions, with 11.9 along a, 11.7 across it in the plane of a and b, and 9.47 normal to that of the calculated P2_1/c cell", "electronic permittivity": "a mean over directions, with 3.04 along a, 2.96 across it in the plane of a and b, and 3 normal to that of the calculated P2_1/c cell", "refractive index": "a mean over directions, with 1.74 along a, 1.72 across it in the plane of a and b, and 1.73 normal to that of the calculated P2_1/c cell"}, "vCPU_hours": 25, "longest_run": "HSE06+D3 DFPT Γ-point phonons with their ground state (60 atoms, 6 k-points): 27 min on 32 vCPUs (AMD EPYC)"}, {"method": "HSEsol", "program": "dft", "structure_from": "HSEsol", "calculation": "the dielectric response", "qualified_as": {"refractive index": "of the electrons alone, at long wavelengths", "birefringence": "of the electrons alone, at long wavelengths; in size"}, "values": {"static permittivity": 11.3, "electronic permittivity": 3.02, "refractive index": 1.74, "birefringence": 0.0256}, "details": {"static permittivity": "a mean over directions, with 12.2 along a, 11.9 across it in the plane of a and b, and 9.72 normal to that of the calculated P2_1/c cell", "electronic permittivity": "a mean over directions, with 3.06 along a, 2.97 across it in the plane of a and b, and 3.02 normal to that of the calculated P2_1/c cell", "refractive index": "a mean over directions, with 1.75 along a, 1.72 across it in the plane of a and b, and 1.74 normal to that of the calculated P2_1/c cell"}, "vCPU_hours": 92, "longest_run": "HSEsol DFPT Γ-point phonons with their ground state (60 atoms, 6 k-points): 2.7 h on 32 vCPUs (AMD EPYC)"}, {"method": "PBE0", "program": "dft", "structure_from": "PBE0", "calculation": "the dielectric response", "qualified_as": {"refractive index": "of the electrons alone, at long wavelengths", "birefringence": "of the electrons alone, at long wavelengths; in size"}, "values": {"static permittivity": 11.5, "electronic permittivity": 2.97, "refractive index": 1.72, "birefringence": 0.0267}, "details": {"static permittivity": "a mean over directions, with 12.6 along a, 11.7 across it in the plane of a and b, and 10.1 normal to that of the calculated P2_1/c cell", "electronic permittivity": "a mean over directions, with 3.01 along a, 2.92 across it in the plane of a and b, and 2.97 normal to that of the calculated P2_1/c cell", "refractive index": "a mean over directions, with 1.74 along a, 1.71 across it in the plane of a and b, and 1.72 normal to that of the calculated P2_1/c cell"}, "vCPU_hours": 195, "longest_run": "PBE0 DFPT Γ-point phonons with their ground state (60 atoms, 6 k-points): 5.9 h on 32 vCPUs (Intel Xeon)"}, {"method": "r²SCAN0", "program": "dft", "structure_from": "r²SCAN0", "calculation": "the dielectric response", "qualified_as": {"refractive index": "of the electrons alone, at long wavelengths", "birefringence": "of the electrons alone, at long wavelengths; in size"}, "values": {"static permittivity": 10.7, "electronic permittivity": 2.89, "refractive index": 1.7, "birefringence": 0.0243}, "details": {"static permittivity": "a mean over directions, with 11.6 along a, 11.2 across it in the plane of a and b, and 9.33 normal to that of the calculated P2_1/c cell", "electronic permittivity": "a mean over directions, with 2.93 along a, 2.85 across it in the plane of a and b, and 2.89 normal to that of the calculated P2_1/c cell", "refractive index": "a mean over directions, with 1.71 along a, 1.69 across it in the plane of a and b, and 1.7 normal to that of the calculated P2_1/c cell"}, "vCPU_hours": 95, "longest_run": "r²SCAN0 DFPT Γ-point phonons with their ground state (60 atoms, 6 k-points): 2.7 h on 32 vCPUs (AMD EPYC)"}, {"method": "r²SCANh", "program": "dft", "structure_from": "r²SCANh", "calculation": "the dielectric response", "qualified_as": {"refractive index": "of the electrons alone, at long wavelengths", "birefringence": "of the electrons alone, at long wavelengths; in size"}, "values": {"static permittivity": 11.2, "electronic permittivity": 3.01, "refractive index": 1.74, "birefringence": 0.0266}, "details": {"static permittivity": "a mean over directions, with 12.1 along a, 11.6 across it in the plane of a and b, and 9.75 normal to that of the calculated P2_1/c cell", "electronic permittivity": "a mean over directions, with 3.06 along a, 2.97 across it in the plane of a and b, and 3.01 normal to that of the calculated P2_1/c cell", "refractive index": "a mean over directions, with 1.75 along a, 1.72 across it in the plane of a and b, and 1.74 normal to that of the calculated P2_1/c cell"}, "vCPU_hours": 95, "longest_run": "r²SCANh DFPT Γ-point phonons with their ground state (60 atoms, 6 k-points): 2.8 h on 32 vCPUs (AMD EPYC)"}]}}